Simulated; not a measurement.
{"formula": "Na2CoS2", "space_group": "Ibam", "property": "dielectric response", "method": {"name": "r²SCAN finite displacements for the vibrations and the Born charges, by forces and Berry phases, and HSE06 perturbation theory for the electronic permittivity, at 0 K, in its magnetic order", "program": "dft", "known_error": "In our tests of this method on magnetic insulators in which HSE06 gave a value, most of them with a U, the electronic permittivity was typically 5% from the measured one (12 crystals, whose mean errors reached 10%), and the static one typically 7% (15, many measured at room temperature, whose mean errors reached 21%)."}, "notes": ["Perturbation theory here doesn't take r²SCAN with spin, so the electronic permittivity is HSE06's, on the same structure.", "The indices and the reflectance, at normal incidence, hold well below the gap and above the vibrations, and the polarisability is by Clausius and Mossotti's relation. A single permittivity is a mean over directions, and the single index and the reflectance follow from the mean electronic permittivity. The principal indices are listed lowest first, and the birefringence is their spread.", "Tensors have x along a and y in the plane of a and b, and a Born tensor is that of the atom at its site's listed position, with a row for each direction of the field.", "The listed frequencies are harmonic, at Γ and transverse, with each degenerate set given once. Stability away from Γ wasn't calculated.", "The remaining notes are on the crystal's structure and ground state.", "r²SCAN can choose the wrong magnetic order, or give one to a crystal that really has none."], "caution": "Some of these results are doubtful; see the notes after them.", "values": {"static_permittivity": 9.3, "electronic_permittivity": 4.29, "ionic_permittivity": 5.01, "refractive_index": 2.07, "principal_refractive_indices": [1.951, 1.998, 2.254], "birefringence": 0.303, "reflectance_below_the_gap": 0.122, "electronic_polarisability_Å3_per_formula_unit": 12.6, "static_permittivity_tensor": [[8.57, 0, 0], [0, 6.55, 0], [0, 0, 12.8]], "electronic_permittivity_tensor": [[3.99, 0, 0], [0, 3.81, 0], [0, 0, 5.08]], "born_charges_e": [{"site": "Na", "mean": 1.15, "tensor": [[1.22, 0.27, 0], [0.04, 1.14, 0], [0, 0, 1.08]]}, {"site": "Co", "mean": 1.46, "tensor": [[1.1, 0, 0], [0, 0.93, 0], [0, 0, 2.35]]}, {"site": "S", "mean": -1.88, "tensor": [[-1.77, -0.55, 0], [-0.55, -1.61, 0], [0, 0, -2.26]]}], "infrared_active_frequencies_cm-1": [106, 117, 137, 164, 167, 201, 202, 265, 302, 304], "permittivity_that_each_adds": [1.65, 0.0, 0.13, 0.02, 1.2, 0.45, 0.05, 0.92, 0.32, 0.27], "other_optical_frequencies_cm-1": [98, 117, 117, 133, 141, 141, 141, 153, 157, 162, 195, 206, 253, 261, 263, 311, 326], "highest_polar_longitudinal_frequency_cm-1": 346}, "structure": {"cell": {"a": 6.284, "b": 11.207, "c": 5.743}, "sites": [["Na", "8j", 0.1557, 0.3563, 0], ["Co", "4a", 0, 0, 0.25], ["S", "8j", 0.2079, 0.1096, 0]], "relaxed_in": "r²SCAN", "starting_structure": "a calculated one from the Materials Project"}, "ground_state": {"method": "r²SCAN", "program": "dft", "energy_above_hull_meV_per_atom": 1, "magnetic_order": "antiferromagnetic"}, "notes_on_the_results": {"notes": ["Of the 5.01 that the ions add to the mean permittivity, 1.65 comes from the vibration at 106 cm⁻¹ (kinetic energy 73% Na, 16% Co and 11% S), 1.20 from that at 167 cm⁻¹ (59% Na and 40% S) and 0.92 from that at 265 cm⁻¹ (51% S and 49% Co). The polar vibrations' mean frequency, weighted by what each adds and taken over inverse squares, is 147 cm⁻¹.", "The lowest optical vibration's kinetic energy is 92% Na, and the highest one's 68% S and 32% Co.", "Where the gap without exact exchange is narrow or closed, as it is here, HSE06's electronic permittivity can be far off.", "The structure's symmetry forbids piezoelectricity.", "For comparison, the crystal was relaxed again and calculated wholly in PBEsol, with a U of 3.32 eV on Co. Its volume there is 0.2% smaller. Its gap on the k-mesh is then 1.83 eV. That gives a mean electronic permittivity of 5.36 and a static one of 10.9, with the lowest vibration at 92 cm⁻¹. That relaxation, and any run in PBEsol with phonons or Berry phases, count in this record's times, but not in its values.", "The remaining notes are on the crystal's structure and ground state.", "Without a U, the gap in r²SCAN of a compound with moments on an open d shell can be several times too narrow."]}, "run_times": {"this_property": ["r²SCAN finite-difference Γ-point phonons with their ground state (10 atoms, 75 k-points, spin-polarised): 2.8 min on 16 vCPUs (Intel Xeon).", "r²SCAN single point with Berry-phase polarisation, 2 runs (10 atoms, 5×5×5 k-mesh, spin-polarised): 20 to 41 s each on 4 vCPUs (Intel Xeon).", "r²SCAN single point with Berry-phase polarisation, 9 runs (10 atoms, 5×5×5 k-mesh, spin-polarised): 8 to 21 s each on 16 vCPUs, summing to 2.2 min.", "HSE06 single point (10 atoms, 3×3×3 k-mesh, spin-polarised): 29 s on 16 vCPUs (Intel Xeon).", "HSE06 DFPT permittivity and Born charges with their ground state (10 atoms, 3×3×3 k-mesh, further k-points of its own for the field's response, spin-polarised): 2.4 min on 32 vCPUs (Intel Xeon).", "PBEsol+U single point, 5 runs (10 atoms, spin-polarised): from 8 s (32 k-points, light settings) to 22 s (200 k-points) on 4 vCPUs (AMD EPYC), summing to 58 s.", "PBEsol+U search for the lowest filling of the orbitals, 2 runs (10 atoms, 16 k-points, spin-polarised, light settings): 5 to 11 s each on 4 vCPUs (AMD EPYC).", "PBEsol+U relaxation (10 atoms, 48 k-points, spin-polarised, 5 steps): 13 s on 4 vCPUs (AMD EPYC).", "PBEsol+U single point with band energies (10 atoms, 200 k-points, bands at 78 k-points, spin-polarised): 13 s on 16 vCPUs (AMD EPYC).", "PBEsol+U single point with band energies, 2 runs (10 atoms, 200 k-points, spin-polarised): 28 s (bands at 54 k-points) and 31 s (bands at 30 k-points) on 4 vCPUs (AMD EPYC).", "PBEsol+U DFPT Γ-point phonons, permittivity and Born charges with their ground state (10 atoms, 75 k-points, further k-points of its own for the field's response, spin-polarised): 87 s on 16 vCPUs (Intel Xeon).", "Together these used 3.4 vCPU-hours."]}}